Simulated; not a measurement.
{"formula": "Y2Pd3Au4", "space_group": "C2/m", "property": "orbital make-up of the electronic states", "method": {"name": "r²SCAN, with Löwdin's projections of the states", "program": "our DFT code", "known_error": "In our tests on 61 crystals, our DFT code and VASP agreed within 0.05 eV on a centre and 1 point on a share nine times in ten, but another choice of orbitals often changes a share by 10 to 60% of itself, and typically moves a centre by 0.1 eV, or by 0.3 for an early metal's d and 0.7 for a metal's p."}, "notes": ["Our DFT code projects the states on free atoms' orbitals, made orthogonal by Löwdin's method, and our own script averages over energy, so counts and shares are approximate.", "A shell's centre is the mean energy of the middle 80% of its filled states, over all its element's atoms, and its marks are the means around their 10% and 90% points. Its count includes its share of the bonds, so a formally empty shell has one too.", "Energies are from the Fermi level, and states are counted down to −12 eV, or −17 for Y 4d. A shell may have gaps between its marks, so its centre is a mean and needn't be a level. Weight in a distant band can pull a mark far out, and the centre too.", "Densities of states are of both spins, and are converged to about 5%, except beside narrow peaks and in dips. Those at the Fermi level are averaged over about 0.1 eV, so beside a steep edge they take in its tail.", "The d shell of Y is wide enough to take in part of the neighbours' states, so its weight in the filled states and at the Fermi level can be too high.", "These states are calculated without spin–orbit coupling, which would split Au 5d."], "caution": "Some of these results are doubtful; see the notes after them.", "values": {"filled_shells": {"Y 4d": {"electrons_per_atom": 2.1, "centre_eV": -3.19, "lower_mark_eV": -5.9, "upper_mark_eV": -0.4}, "Pd 4d": {"electrons_per_atom": 9.4, "centre_eV": -2.69, "lower_mark_eV": -4.8, "upper_mark_eV": -1.5}, "Au 5d": {"electrons_per_atom": 9.6, "centre_eV": -4.68, "lower_mark_eV": -5.8, "upper_mark_eV": -2.7}}, "states_at_the_fermi_level_per_eV_per_atom": 0.38, "mean_states_per_eV_per_atom_in_ranges_from_the_fermi_level": {"−1.5 to 0 eV": 0.46, "−0.3 to 0 eV": 0.37, "0 to 0.3 eV": 0.4, "0 to 1.5 eV": 0.35}, "shares_at_the_fermi_level_percent": {"Y 4d": 34, "Pd 4d": 16, "Au 5d": 8, "the rest": 42}, "states_at_the_fermi_level_per_eV_per_atom_of_its_element": {"Y 4d": 0.58, "Pd 4d": 0.18, "Au 5d": 0.069}}, "structure": {"cell": {"a": 9.602, "b": 4.225, "c": 8.776, "beta": 111.71}, "sites": [["Y", "4i", 0.3259, 0, 0.7673], ["Pd", "2a", 0, 0, 0], ["Pd", "4i", 0.341, 0, 0.4456], ["Au", "4i", 0.0102, 0, 0.3394], ["Au", "4i", 0.3358, 0, 0.1121]], "relaxed_in": "r²SCAN", "starting_structure": "a calculated one from the Alexandria database"}, "ground_state": {"method": "r²SCAN", "program": "our DFT code", "energy_above_hull_meV_per_atom": 42, "magnetic_order": "none"}, "notes_on_the_results": {"notes": ["Within 1.5 eV of the Fermi level the density of states, per eV and atom and averaged over about 0.1 eV, is highest (0.73) at the lower end of that range. Within 1.5 eV of the Fermi level it is lowest (0.25) at the upper end of that range.", "The rest of the states lies in shells that aren't named, such as most elements' outer s, or in no orbital, as between the atoms. At the Fermi level it is so large that the named shells are a poor description. Most metals' empty p shells aren't projected on, so their neighbours' counts and shares take in part of that weight."]}, "run_times": {"this_property": ["Our DFT code, r²SCAN single point with density of states (9 atoms, 10×10×10 k-mesh, 18×18×18 k-mesh for the density of states): 1.8 min on 16 vCPUs (AMD EPYC)."]}}